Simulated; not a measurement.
{"formula": "Cs2TcCl2F4", "space_group": "C2/m", "property": "Bader charges", "method": {"name": "r²SCAN+rVV10, with Bader's analysis of the density", "program": "our DFT code", "known_error": "In our tests on over 100 crystals, our DFT code's and VASP's mean charges of an element differed by 0.01 e in the median, and by about 0.3 e at most, in perchlorates, where our DFT code's match a calculation with all the electrons."}, "notes": ["A Bader charge is not an oxidation state: in a salt it's usually smaller, and in an alloy it also counts how the atoms share the space.", "Our own script averages the atoms' charges, and gives any maximum of the density on a bond between two like atoms of a non-metal or metalloid to those atoms.", "The remaining notes are on the crystal's structure and ground state.", "Without a U, the gap in r²SCAN+rVV10 of a compound with moments on an open d shell can be several times too narrow.", "r²SCAN+rVV10 can choose the wrong magnetic order, or give one to a crystal that really has none."], "structure": {"cell": {"a": 10.822, "b": 6.778, "c": 5.522, "beta": 86.47}, "sites": [["Cs", "4i", 0.3517, 0, 0.7518], ["Tc", "2a", 0, 0, 0], ["Cl", "4i", 0.1532, 0, 0.2846], ["F", "8j", 0.0894, 0.2099, 0.8235]], "relaxed_in": "r²SCAN+rVV10", "starting_structure": "a calculated one from the Alexandria database"}, "values": {"mean_charges_e": {"Cs": 0.91, "Tc": 2.18, "Cl": -0.59, "F": -0.71}, "mean_basin_volumes_Å3": {"Cs": 35.2, "Tc": 10.9, "Cl": 28.7, "F": 15.9}}, "ground_state": {"method": "r²SCAN+rVV10", "program": "our DFT code", "energy_above_hull_meV_per_atom": 53, "magnetic_order": "antiferromagnetic"}, "run_times": {"this_property": ["Our DFT code, r²SCAN+rVV10 single point with Bader charges (18 atoms, 96 k-points, spin-polarised): 31 s on 16 vCPUs (Intel Xeon)."]}}